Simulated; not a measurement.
{"formula": "Cu6Al", "space_group": "R-3", "property": "optical response and colour of a metal", "method": {"name": "r²SCAN", "program": "dft", "known_error": "In our tests on 21 metals, its reflectance near 633 nm missed the measured one by 4 percentage points in the median, but by 19 to 28 in copper, TiN and AuAl₂, and in an earlier test by 38 in VN."}, "notes": ["The spectrum is that of independent particles, without local fields or spin–orbit coupling. The free electrons' damping isn't calculated, but taken as 0.1 eV. The transitions between bands are smeared by 0.1 eV, and their lifetimes, which would smooth peaks and dips, are left out.", "A reflectance is a flat surface's at normal incidence, and the colour is that of its mirror reflection in daylight. They and ε are means over polarisations. The film is free-standing and has that mean ε, and the sunlight is AM1.5G. The sphere is far smaller than the wavelength, and a value for a range is a mean over photon energy.", "r²SCAN puts the filled d bands of Cu too high, so any transitions from them begin too low, in a true metal by some tenths of an eV.", "The lowest plasmon is taken as the first energy at which ε₁ rises through zero with an ε₂ under 2, or under 5 if that zero is sharp. The strongest peak of energy loss can lie far higher. Over 8 eV ε₁ often grazes zero, so the plasmon can be many eV wide, and another zero could have counted. Its energy hasn't been tested against measurement."], "values": {"unscreened_plasma_energy_of_free_electrons_eV": 8.05, "polarisation_of_plasmon_and_onset": "none, as they are those of the mean ε", "lowest_plasmon_eV": 14.23, "interband_onset_eV": null, "reflectance_percent": {"450 nm": 55, "550 nm": 67, "633 nm": 81, "650 nm": 83}, "permittivity_at_633_nm": {"ε1": -13, "ε2": 5.8}, "interband_ε2": {"0.5 eV": 67, "0.75 eV": 28, "1 eV": 15, "1.25 eV": 9.0, "1.5 eV": 5.7, "2 eV": 5.1, "3 eV": 5.8, "5 eV": 7.3}, "plasmonic_quality_−ε1/ε2_at_633_nm": 2.2, "colour_CIELAB": {"L*": 86, "a*": 4, "b*": 13, "C*": 13}, "sunlight_absorbed_by_an_opaque_piece_percent": 20, "daylight_through_a_10_nm_film_percent": 44, "width_of_hyperbolic_range_eV": 0.0, "absorption_of_a_small_sphere_in_water_um2_per_um3": {"400 to 700 nm": 31, "700 to 1350 nm": 1.4}, "mean_interband_ε2_from_800_to_2500_nm": 20}, "structure": {"cell": {"a": 10.684, "c": 2.529}, "sites": [["Cu", "18f", 0.0505, 0.241, 0.6392], ["Al", "3a", 0, 0, 0]], "relaxed_in": "r²SCAN", "starting_structure": "a calculated one from the Alexandria database"}, "ground_state": {"method": "r²SCAN", "program": "dft", "energy_above_hull_meV_per_atom": 73, "magnetic_order": "none"}, "notes_on_the_results": {"notes": ["The free electrons' plasma energy is 8.05 eV (8.0 across c and 8.1 along c). With the transitions between bands, the lowest plasmon lies at 14.23 eV, where the mean ε₁ rises through zero and ε₂, with the free electrons' part, is 1.1.", "Up to 8 eV, the mean ε₂ of the transitions between bands has a local peak of 8.4 at 3.6 eV. It is already over 1 at 0.3 eV, the lowest energy that is looked at, so no onset is given. A clear window, in which it stays under 1 just above the plasmon, is looked for only where the plasmon lies under 5 eV.", "At 633 nm, depending on the polarisation, it reflects 82% across c and 79% along c, a contrast of 3 points.", "Between 0.5 and 5 eV, a small sphere of it in water absorbs with its most prominent peak at 2.94 eV, where its cross-section for each volume is 52 μm² per μm³ and ε is −2.9 + 5.7i for the polarisation that absorbs most. By 5 eV that cross-section has risen further, to 67. The sphere's plasmon needs ε₁ near −3.5 and a small ε₂.", "From 4.69 eV to 4.86 eV, ε₁ is negative for one polarisation and positive for another, and that is the widest of several such stretches. But to count as hyperbolic it has to be larger in size than ε₂ in both, and no such range is 0.05 eV wide. Within that stretch it comes nearest at 4.76 eV, where ε is −0.69 + 6.7i across c and 0.25 + 6.3i along c."]}, "run_times": {"this_property": ["r²SCAN single point with independent-particle optics (7 atoms, 864 k-points, 89 bands, k·p interpolation between the k-points): 2.0 min on 4 vCPUs (AMD EPYC)."]}}